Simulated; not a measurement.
{"formula": "Ba2Ag6InAl", "space_group": "C2/m", "property": "Bader charges", "method": {"name": "r²SCAN, with Bader's analysis of the density", "program": "our DFT code", "known_error": "In our tests on over 100 crystals, our DFT code's and VASP's mean charges of an element differed by 0.01 e in the median, and by about 0.3 e at most, in perchlorates, where our DFT code's match a calculation with all the electrons."}, "notes": ["Sites are numbered by element in the order of the structure's list, and are given only where an element's atoms differ by 0.05 e or more.", "A Bader charge is not an oxidation state: in a salt it's usually smaller, and in an alloy it also counts how the atoms share the space.", "Our own script averages the atoms' charges, and gives any maximum of the density on a bond between two like atoms of a non-metal or metalloid to those atoms.", "Electrons between the atoms, as in an electride, count as an atom's unless the density has a maximum there."], "values": {"mean_charges_e": {"Ba": 1.33, "Ag": -0.62, "In": -0.08, "Al": 1.14}, "charges_of_unlike_sites_e": {"Ag1": -0.54, "Ag2": -0.66}, "mean_basin_volumes_Å3": {"Ba": 30.4, "Ag": 26.8, "In": 27.8, "Al": 14.1}}, "structure": {"cell": {"a": 12.873, "b": 6.111, "c": 8.697, "beta": 129.54}, "sites": [["Ba", "4i", 0.2535, 0, 0.8151], ["Ag", "4i", 0.2529, 0, 0.3823], ["Ag", "8j", 0.036, 0.2506, 0.2962], ["In", "2a", 0, 0, 0], ["Al", "2d", 0, 0.5, 0.5]], "relaxed_in": "r²SCAN", "starting_structure": "a calculated one from the Alexandria database"}, "ground_state": {"method": "r²SCAN", "program": "our DFT code", "energy_above_hull_meV_per_atom": 71, "magnetic_order": "none"}, "run_times": {"this_property": ["Our DFT code, r²SCAN single point with Bader charges (10 atoms, 360 k-points): 22 s on 16 vCPUs (AMD EPYC)."]}}